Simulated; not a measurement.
{"material": "amorphous Si₅₉Al₄₁ oxynitride with 22% N", "family": "silicate glasses and oxynitrides", "design": {"base": "Si", "second": "Al", "second_percent": 41, "third": null, "third_percent": 0, "fourth": null, "fourth_percent": 0, "nitrogen": 22}, "nominal_atomic_percent": {"Al": 15.67, "N": 13.59, "O": 48.2, "Si": 22.54}, "method": "The learned potential PET-MAD-S 1.6 cooled 6 melts of about 100 atoms (starting temperature 3900 to 4400 K) at 85 to 98 K/ps, with its pressure corrected to DFT's, to 45% of their starting temperature, and then to 300 K in a few ps. r²SCAN+rVV10 then relaxed each glass's atoms and volume at 0 K. Springs kept the hot anions from pairing. So fast a quench leaves more disorder than a real glass has, and the composition may really crystallise or unmix. VASP then calculated the cells in r²SCAN+rVV10 at one k-point, without spin. A cell counts as relaxed if no force is over 0.15 eV/Å. A learned potential proposes how the ions follow a strain or a field, and directions in which it slides are pinned. That can leave one cell's modulus a fifth too high. The moduli are Voigt's averages, an upper bound. Neighbours are counted within 1.32 times the cation's usual distance to its three nearest anions, and their means are over the cations. The mean bond length averages each kind of bond's median. The formation energy is from the elements' crystals and molecules, whose runs had their own cutoff and k-meshes, with no correction. The electrons' responses are plain r²SCAN's. The spectrum is of independent electrons on a finer mesh, with the empty bands raised by HSE06's shift. Tauc's line is fitted where α is 30,000 to 200,000 per cm, and no gap is given where it ends well below the cells' lowest transitions. The index is at 633 nm, from ε∞ in a finite field, with that spectrum's dispersion.", "check_against_measurements": {"summary": "Against measurements on dense films and bulk glasses of oxides and oxynitrides, this method's mean error, and its root-mean-square error in a change, were: density 1% low and 5% (45 cases); Young's modulus 18% low and 21% (29 cases); index 1% high and 3% (34 cases); dielectric constant κ 3% low and 37% (76 cases); Tauc gap 13% low and 23% (31 cases, and 1 with no value). Over amorphous materials of all sorts, they were 1% high and 2% for 50 bond lengths, and 1% high and 13% for 53 coordination numbers. No formation energy or thermal conductivity was compared.", "properties": {"density": {"bar": "met", "least_change_taken_as_resolved": "12%"}, "Young's modulus": {"bar": "missed, with an error in a change of 21% (23% among films), against a bar of 11% and 64% for predicting no change", "least_change_taken_as_resolved": "26%"}, "refractive index": {"bar": "missed, with an error in a change of 4.1% among films, against a bar of 3.5% and 19% for predicting no change", "least_change_taken_as_resolved": "7%"}, "dielectric constant κ": {"bar": "missed, with an error in a change of 37% (45% among films), against a bar of 15% and 90% for predicting no change", "least_change_taken_as_resolved": "57%"}, "Tauc gap": {"bar": "missed, with an error in a change of 23%, against a bar of 9% and 39% for predicting no change", "least_change_taken_as_resolved": "26%"}, "mean bond length": {"bar": "missed, with an error in a change of 2.7% among films, against a bar of 2% and 22% for predicting no change", "least_change_taken_as_resolved": "4%"}, "mean coordination number": {"bar": "missed, with an error in a change of 13% (15% among films), against a bar of 10% and 69% for predicting no change", "least_change_taken_as_resolved": "17%"}}}, "density_g_per_cm3": {"mean": 2.757, "standard_error": 0.051, "cells": 6}, "youngs_modulus_gpa": {"mean": 125.718, "standard_error": 8.521, "cells": 6}, "refractive_index": {"mean": 1.663, "standard_error": 0.014, "cells": 4}, "static_dielectric_constant": {"mean": 6.575, "standard_error": 0.271, "cells": 4}, "tauc_gap_ev": {"mean": 5.685, "standard_error": 0.15, "cells": 4}, "mean_coordination": {"mean": 4.148, "standard_error": 0.025, "cells": 6}, "mean_bond_length_angstrom": {"mean": 1.732, "standard_error": 0.002, "cells": 6}, "formation_energy_ev_per_atom": {"mean": -2.567, "standard_error": 0.006, "cells": 6}, "reuss_lower_bound_on_youngs_modulus_gpa": 98.216, "neighbours": {"Al": {"N": {"number": 1.0, "median_distance_angstrom": 1.874}, "O": {"number": 3.33, "median_distance_angstrom": 1.824}}, "N": {"Al": {"number": 1.146, "median_distance_angstrom": 1.874}, "Si": {"number": 1.988, "median_distance_angstrom": 1.71}}, "O": {"Al": {"number": 1.079, "median_distance_angstrom": 1.824}, "Si": {"number": 1.324, "median_distance_angstrom": 1.631}}, "Si": {"N": {"number": 1.199, "median_distance_angstrom": 1.71}, "O": {"number": 2.824, "median_distance_angstrom": 1.631}}}, "spectrum": {"note": "Near and below the gap it includes the defect states that so fast a quench leaves.", "photon_energy_ev": [4.7, 5.2, 5.7, 6.2, 6.7, 7.2, 7.7, 8.2, 8.7], "epsilon_2": [0.006, 0.023, 0.049, 0.091, 0.23, 0.405, 0.63, 1.013, 1.387]}, "notes_on_the_results": {"remarks": ["HSE06's highest filled and lowest empty levels at Γ, which may be a defect's, lie 4.57, 5.21, 4.38, 4.36 eV apart in the cells. It puts the six levels on each side of the gap 0.98 eV further apart, on average, than r²SCAN does.", "Tauc's line is fitted to the cells' mean r²SCAN spectrum of independent electrons, raised by that much, where α is 30,000 to 200,000 cm⁻¹. α first reaches 10,000 cm⁻¹ at 5.95 eV and 100,000 cm⁻¹ at 7.45 eV.", "The cells' own indices are 1.627, 1.694, 1.669, 1.660, and those cells' mean density is 2.723 g/cm³."]}, "run_times": ["melt and quench on the learned potential PET-MAD-S 1.6 (with VASP's single points, to correct its pressure), 6 runs (97 to 102 atoms): 5,448 to 7,006 s each on 4 vCPUs (AMD EPYC).", "r²SCAN+rVV10 relaxation in VASP, 6 runs (97 to 102 atoms): 291 to 420 s each on 16 vCPUs (AMD EPYC).", "r²SCAN response to a field in VASP, 4 runs (97 to 102 atoms): 725 to 1,833 s each on 16 vCPUs (AMD EPYC, Intel Xeon).", "r²SCAN+rVV10 force constants in VASP, 4 runs (97 to 102 atoms): 434 to 690 s each on 16 vCPUs (AMD EPYC).", "r²SCAN+rVV10 elastic constants in VASP, 6 runs (97 to 102 atoms): 535 to 1,086 s each on 16 vCPUs (AMD EPYC, Intel Xeon).", "HSE06 levels in VASP, 4 runs (97 to 102 atoms): 90 to 132 s each on 16 vCPUs (AMD EPYC).", "r²SCAN optical spectrum in VASP, 4 runs (97 to 102 atoms): 404 to 678 s each on 16 vCPUs (AMD EPYC)."]}